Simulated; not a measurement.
{"material": "amorphous SiO₂/largely crystalline HfO₂ with an oxide layer of 75% In and 25% La", "family": "dipole layers between amorphous silica and largely crystalline hafnia", "design": {"dopant": "La", "codopant": "In", "share": 75}, "added_cations_1e14_per_cm2": {"In": 5.44, "La": 1.81}, "method": "Learned potentials made this structure. NEP89 quenched the two films, and PET-MAD relaxed them, and then, with every mass set to 25 u, melted the middle of the stack at 5000 K, held it at 3200 K for 4.5 ps, cooled it to 1400 K in 9 ps and then to 100 K, and relaxed it. r²SCAN at 500 eV (PAW, Γ point, dipole correction) then relaxed it for up to 12 steps, towards 0.12 eV/Å. Atoms tagged 0 stayed where the potentials put them, and those tagged 2 moved as one body. The undoped stacks' and crystalline oxides' values were calculated beforehand in the DFT code, with the same PAW files. A threshold shift is the vacuum step of a blank, which is the same stack with a layer of HfO₂, less this stack's.", "check_against_measurements": "This method missed its check: for six elements, differences between mean shifts were 0.32 V off, where 0.25 was allowed and predicting no change gives 0.44. That supports a large change's direction, and not its size. The other quantities are unchecked. No measured shift was compared for In.", "limits": "There is no silicon channel, gate metal or fixed charge, and the layer was put at the interface by hand. The potentials have no explicit long-range electrostatics. PET-MAD's energies favour large dipoles more than r²SCAN's do, so it probably exaggerates differences between layers. The slab's free faces can set its gap. The melt's height is fixed by an assumed volume for each oxide, which the added thickness mostly repeats.", "note": "This is one small glass. Its step scatters from glass to glass by 0.6 to 1.2 V, depending on the layer, so only the mean of many is a prediction. A state's shares are as the DFT code divides it among the atoms, and another division would give other shares.", "zero_of_the_shifts": "The blank only adds HfO₂ to HfO₂, which should shift nothing, yet its vacuum step lies 0.26 ± 0.05 V from that of the stack with no layer, for an unknown cause. So the zero of these shifts is unsure by about that much, and those from the blank were mostly more negative than the measured ones. This layer's mean shift is negative from the blank and positive from the stack with no layer, so the calculation doesn't show which way it moves a threshold.", "threshold_shift_of_all_cells_V": {"mean": -0.252, "standard_error": 0.069, "cells": 127, "mean_from_the_stack_with_no_layer": 0.016}, "r2SCAN": {"vacuum_step_hafnia_less_silica_eV": -0.639, "slab_gap_eV": 2.423, "highest_filled_state_shares": {"Si": 0.0, "O": 0.95, "Hf": 0.05, "In": 0.0, "La": 0.0}, "lowest_empty_state_shares": {"Si": 0.03, "O": 0.53, "Hf": 0.03, "In": 0.4, "La": 0.01}, "threshold_shift_V": -1.336, "largest_force_left_eV_per_angstrom": 0.074, "dopants": {"In": {"effective_coordination_number": 5.08, "oxygen_bond_angstrom": 2.165, "share_of_its_oxygens_on_Si": 0.39, "share_of_its_oxygens_on_Hf": 0.64}, "La": {"effective_coordination_number": 5.25, "oxygen_bond_angstrom": 2.393, "share_of_its_oxygens_on_Si": 0.58, "share_of_its_oxygens_on_Hf": 0.58}}, "Si_O_Si_bridges": 40, "oxygens_on_one_Si": 16, "O_O_bonds": 0}, "structure_from_the_learned_potentials": {"cell_angstrom": [10.5, 10.5, 29.0], "elements": "Si Si O O O Si O Si Si O O Si O O Si O O O O O O Si O O Si Si Si Si O O O Si O O O O Si O Si O O O O O Si O O O Si O O Si O Si O O Si O O O Si O Si O O O O O Si O Si O O O O Hf O Hf O Hf O O Hf O Hf Hf O O Hf O O O Hf O Hf O Hf O O O Hf O Hf O Hf Hf O Hf O O O O O O O O O O O O Hf O O O O Hf Hf O O Hf O O O Hf Hf Hf O Hf O O Hf O O O O O O In La O O O O In La In In O O O O O In In", "tags": "01101100010001111011011010111101100111011111110010010011101000001100010021211111222212222112121221111122111221211121212122121212122221222111221111111111111111111111", "positions_angstrom": [[5.265, 9.789, 6.163], [7.614, 5.711, 9.226], [5.433, 8.523, 11.668], [4.364, 3.748, 6.568], [8.746, 5.232, 10.373], [1.754, 6.413, 11.992], [2.082, 4.79, 7.218], [4.171, 7.804, 8.176], [0.012, 1.104, 6.89], [3.671, 10.147, 11.89], [4.382, 6.175, 7.896], [0.307, 8.926, 5.898], [2.952, 1.602, 7.373], [7.703, 1.011, 15.416], [9.203, 8.718, 11.209], [9.716, 9.938, 16.33], [8.393, 9.347, 14.173], [5.263, 8.869, 7.54], [0.419, 3.766, 11.34], [8.989, 10.288, 11.143], [6.665, 4.502, 8.688], [3.86, 8.636, 11.253], [1.793, 2.928, 9.106], [0.81, 10.486, 6.002], [1.967, 3.645, 12.125], [8.231, 9.89, 6.135], [1.155, 0.209, 13.871], [8.082, 4.698, 14.204], [4.985, 2.648, 13.489], [2.685, 5.053, 11.819], [0.596, 0.721, 8.388], [6.477, 7.214, 11.606], [0.781, 6.226, 10.656], [3.448, 6.298, 5.527], [4.139, 8.991, 5.237], [5.964, 6.316, 12.803], [2.616, 0.798, 11.446], [7.866, 2.287, 9.601], [2.056, 1.378, 8.706], [2.78, 7.677, 11.941], [9.323, 8.133, 9.714], [1.219, 0.538, 12.242], [6.586, 6.642, 10.109], [7.622, 3.588, 13.058], [10.357, 4.967, 10.259], [6.906, 1.22, 12.397], [1.498, 8.148, 5.107], [10.365, 4.466, 8.695], [8.992, 0.096, 15.078], [6.758, 9.815, 5.476], [2.825, 8.132, 7.318], [6.466, 3.049, 9.461], [8.307, 6.558, 7.988], [2.994, 7.885, 5.71], [3.883, 8.246, 9.695], [2.632, 0.468, 9.866], [6.242, 2.73, 12.531], [8.932, 0.849, 6.527], [10.392, 8.246, 12.133], [9.318, 9.075, 5.209], [3.603, 5.219, 6.788], [0.397, 2.699, 6.779], [4.455, 2.186, 7.174], [5.073, 0.924, 6.337], [5.924, 3.262, 11.019], [7.776, 8.164, 11.891], [5.297, 2.321, 8.573], [10.45, 8.149, 7.317], [1.056, 3.74, 7.888], [9.318, 4.293, 15.205], [9.045, 8.014, 8.146], [8.076, 9.159, 7.568], [2.053, 5.639, 23.833], [0.294, 8.911, 18.5], [9.049, 5.639, 23.83], [9.133, 8.423, 17.488], [2.438, 7.397, 16.187], [2.29, 2.952, 18.457], [2.168, 9.692, 20.176], [3.874, 10.327, 19.197], [9.042, 2.829, 23.889], [2.048, 0.388, 23.839], [0.3, 1.68, 23.467], [0.304, 0.427, 21.884], [8.813, 5.436, 16.877], [9.055, 9.518, 22.37], [9.054, 0.39, 23.841], [0.299, 3.153, 22.081], [3.801, 6.928, 23.465], [3.677, 4.674, 18.028], [10.085, 7.008, 16.125], [5.55, 8.078, 23.892], [7.257, 5.414, 19.756], [5.546, 0.388, 23.826], [3.498, 2.668, 14.886], [7.308, 0.421, 21.883], [2.052, 4.266, 22.362], [0.15, 4.686, 17.704], [0.753, 1.732, 18.916], [2.598, 0.747, 14.506], [6.358, 1.097, 16.911], [7.079, 1.809, 18.514], [9.046, 4.264, 22.364], [7.287, 5.675, 21.883], [0.213, 5.387, 19.615], [2.093, 8.079, 17.999], [7.507, 9.528, 17.936], [5.544, 4.268, 22.366], [2.053, 2.831, 23.89], [9.018, 4.449, 20.28], [2.051, 8.081, 23.891], [6.83, 4.891, 15.251], [3.996, 7.914, 18.774], [5.503, 4.636, 20.243], [7.305, 8.399, 22.08], [9.144, 6.563, 18.691], [5.546, 5.636, 23.844], [3.721, 1.742, 18.978], [3.789, 0.419, 21.878], [5.165, 6.718, 16.525], [5.552, 9.51, 22.362], [5.543, 2.829, 23.89], [9.087, 9.883, 20.253], [3.802, 8.395, 22.072], [1.742, 6.699, 19.428], [3.796, 1.679, 23.459], [5.199, 4.673, 16.698], [3.798, 3.143, 22.065], [7.126, 4.734, 17.821], [7.3, 6.928, 23.467], [0.304, 8.399, 22.07], [0.305, 5.676, 21.878], [7.293, 3.149, 22.071], [0.404, 0.043, 19.752], [0.304, 6.932, 23.461], [2.052, 9.517, 22.364], [3.805, 5.672, 21.881], [5.908, 8.124, 17.839], [2.666, 9.918, 17.443], [6.506, 7.175, 19.399], [7.296, 1.682, 23.461], [9.056, 8.078, 23.893], [3.855, 4.638, 15.201], [5.538, 9.781, 20.173], [5.296, 8.988, 14.601], [2.212, 2.931, 16.46], [1.066, 6.25, 13.45], [6.35, 6.999, 14.753], [9.116, 1.873, 11.394], [5.127, 10.091, 17.422], [1.898, 4.206, 20.103], [5.106, 2.531, 16.296], [1.852, 3.377, 13.708], [7.312, 0.262, 19.774], [1.53, 5.193, 15.593], [10.047, 7.67, 14.072], [3.749, 5.864, 19.762], [7.593, 7.303, 16.587], [8.406, 6.247, 13.796], [1.252, 9.172, 14.351], [2.857, 2.386, 11.561], [10.175, 0.865, 14.197], [6.577, 9.854, 13.154], [3.213, 9.252, 15.408]]}, "structure_after_r2SCAN": {"cell_angstrom": [10.5, 10.5, 29.0], "elements": "Si Si O O O Si O Si Si O O Si O O Si O O O O O O Si O O Si Si Si Si O O O Si O O O O Si O Si O O O O O Si O O O Si O O Si O Si O O Si O O O Si O Si O O O O O Si O Si O O O O Hf O Hf O Hf O O Hf O Hf Hf O O Hf O O O Hf O Hf O Hf O O O Hf O Hf O Hf Hf O Hf O O O O O O O O O O O O Hf O O O O Hf Hf O O Hf O O O Hf Hf Hf O Hf O O Hf O O O O O O In La O O O O In La In In O O O O O In In", "tags": "01101100010001111011011010111101100111011111110010010011101000001100010021211111222212222112121221111122111221211121212122121212122221222111221111111111111111111111", "positions_angstrom": [[5.265, 9.789, 6.163], [7.604, 5.716, 9.218], [5.419, 8.537, 11.637], [4.364, 3.748, 6.568], [8.733, 5.244, 10.364], [1.747, 6.386, 11.972], [2.082, 4.79, 7.218], [4.171, 7.804, 8.176], [0.012, 1.104, 6.89], [3.631, 10.123, 11.895], [4.382, 6.175, 7.896], [0.307, 8.926, 5.898], [2.952, 1.602, 7.373], [7.619, 0.939, 15.353], [9.196, 8.716, 11.187], [9.625, 9.866, 16.297], [8.321, 9.289, 14.126], [5.263, 8.869, 7.54], [0.392, 3.765, 11.324], [9.012, 10.284, 11.077], [6.665, 4.502, 8.688], [3.84, 8.623, 11.249], [1.795, 2.928, 9.102], [0.81, 10.486, 6.002], [1.932, 3.627, 12.103], [8.231, 9.89, 6.135], [1.094, 0.15, 13.846], [8.017, 4.65, 14.137], [4.93, 2.558, 13.441], [2.67, 5.022, 11.794], [0.596, 0.721, 8.388], [6.468, 7.231, 11.571], [0.782, 6.22, 10.632], [3.448, 6.298, 5.527], [4.139, 8.991, 5.237], [5.926, 6.329, 12.754], [2.58, 0.772, 11.443], [7.866, 2.319, 9.622], [2.056, 1.378, 8.706], [2.778, 7.643, 11.938], [9.345, 8.116, 9.701], [1.176, 0.507, 12.222], [6.566, 6.658, 10.071], [7.56, 3.529, 13.005], [10.34, 4.972, 10.251], [6.85, 1.166, 12.33], [1.498, 8.148, 5.107], [10.365, 4.466, 8.695], [8.918, 0.024, 15.038], [6.758, 9.815, 5.476], [2.825, 8.132, 7.318], [6.458, 3.054, 9.461], [8.307, 6.558, 7.988], [2.994, 7.885, 5.71], [3.859, 8.236, 9.689], [2.624, 0.458, 9.861], [6.184, 2.671, 12.483], [8.932, 0.849, 6.527], [10.372, 8.24, 12.126], [9.318, 9.075, 5.209], [3.603, 5.219, 6.788], [0.397, 2.699, 6.779], [4.455, 2.186, 7.174], [5.073, 0.924, 6.337], [5.86, 3.244, 10.992], [7.766, 8.165, 11.841], [5.297, 2.321, 8.573], [10.45, 8.149, 7.317], [1.056, 3.74, 7.888], [9.244, 4.218, 15.136], [9.045, 8.014, 8.146], [8.076, 9.159, 7.568], [1.962, 5.502, 23.746], [0.21, 8.81, 18.434], [8.958, 5.502, 23.742], [9.036, 8.343, 17.448], [2.348, 7.318, 16.165], [2.2, 2.845, 18.392], [2.068, 9.575, 20.098], [3.782, 10.262, 19.177], [8.951, 2.692, 23.802], [1.957, 0.251, 23.752], [0.209, 1.543, 23.38], [0.213, 0.29, 21.796], [8.742, 5.346, 16.813], [8.965, 9.381, 22.282], [8.963, 0.253, 23.753], [0.208, 3.016, 21.993], [3.71, 6.791, 23.378], [3.581, 4.589, 17.952], [9.994, 6.931, 16.075], [5.46, 7.941, 23.805], [7.172, 5.296, 19.677], [5.456, 0.251, 23.738], [3.444, 2.601, 14.849], [7.218, 0.284, 21.796], [1.961, 4.129, 22.274], [0.063, 4.587, 17.632], [0.673, 1.619, 18.829], [2.533, 0.694, 14.48], [6.277, 1.011, 16.86], [6.996, 1.745, 18.443], [8.956, 4.127, 22.276], [7.196, 5.538, 21.796], [0.12, 5.28, 19.547], [2.01, 7.996, 17.977], [7.407, 9.465, 17.862], [5.453, 4.131, 22.278], [1.962, 2.694, 23.802], [8.932, 4.321, 20.191], [1.96, 7.944, 23.804], [6.754, 4.846, 15.169], [3.92, 7.835, 18.741], [5.418, 4.518, 20.148], [7.215, 8.262, 21.993], [9.061, 6.464, 18.632], [5.455, 5.499, 23.756], [3.645, 1.675, 18.94], [3.698, 0.282, 21.79], [5.077, 6.649, 16.486], [5.461, 9.373, 22.275], [5.453, 2.692, 23.802], [8.993, 9.758, 20.154], [3.711, 8.258, 21.985], [1.661, 6.588, 19.376], [3.705, 1.542, 23.372], [5.124, 4.604, 16.653], [3.707, 3.006, 21.977], [7.044, 4.636, 17.736], [7.209, 6.791, 23.38], [0.213, 8.262, 21.983], [0.215, 5.539, 21.791], [7.203, 3.012, 21.983], [0.312, -0.057, 19.674], [0.213, 6.795, 23.374], [1.962, 9.38, 22.276], [3.714, 5.535, 21.794], [5.811, 8.057, 17.802], [2.57, 9.844, 17.417], [6.438, 7.062, 19.316], [7.206, 1.545, 23.374], [8.965, 7.942, 23.805], [3.801, 4.566, 15.139], [5.473, 9.67, 20.079], [5.208, 8.947, 14.579], [2.145, 2.856, 16.398], [1.036, 6.209, 13.412], [6.267, 6.956, 14.716], [9.093, 1.853, 11.43], [5.022, 10.034, 17.381], [1.792, 4.081, 20.028], [5.036, 2.46, 16.248], [1.789, 3.342, 13.678], [7.236, 0.193, 19.702], [1.463, 5.12, 15.561], [9.988, 7.608, 14.035], [3.677, 5.776, 19.686], [7.506, 7.235, 16.531], [8.37, 6.181, 13.715], [1.192, 9.119, 14.336], [2.809, 2.362, 11.546], [10.107, 0.8, 14.166], [6.496, 9.846, 13.167], [3.138, 9.184, 15.408]]}, "run_times": ["melt and quench of 2 cells with the learned potential PET-MAD, 64 runs (164 atoms): 2,007 to 5,425 s each on 4 vCPUs (AMD EPYC, Intel Xeon).", "r²SCAN relaxation, 127 runs (164 atoms): 134 to 1,088 s each on 16 vCPUs (AMD EPYC, Intel Xeon).", "HSE06 single point, 4 runs (164 atoms): 428 to 749 s each on 16 vCPUs (AMD EPYC)."]}